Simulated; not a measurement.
{"formula": "TaNbNiPd", "space_group": "P4mm", "property": "electric field gradients and quadrupole couplings", "method": {"name": "r²SCAN", "program": "our DFT code", "known_error": "In our tests on 74 crystals, 83 quadrupole couplings of various elements lay typically 10% from the measured ones, and within 25% four times in five, though small ones can be far off."}, "notes": ["The gradients are for atoms at rest. Vzz is the tensor's principal value of largest size. A coupling is the size of eQVzz/h, for the isotope's tabulated quadrupole moment Q (Stone, IAEA, INDC(NDS)-0833, 2021).", "Spin–orbit coupling is left out, which can move the gradients at and beside Ta. In our tests it moved some heavy elements' by next to nothing, and Bi's in Bi₂Se₃ by over half.", "The gradient at Pd is what is left of large parts that cancel. In our repeats of gradients over 0.3 × 10²¹ V/m² that passed our other checks, our DFT code's and VASP's sizes differed by over a quarter at 3 of 36 sites of Pd and 12 of 55 of Pt.", "The gradient at Ni is less sure than the known error says. In our repeats of gradients over 0.3 × 10²¹ V/m² that passed our other checks, our DFT code's and VASP's sizes differed by over a quarter at 17 of 48 sites of Ni and 12 of 44 of Ir, against 4% of all others."], "caution": "Some of these results are doubtful; see the notes after them.", "structure": {"cell": {"a": 3.209, "c": 5.989}, "sites": [["Ta", "1a", 0, 0, 0], ["Nb", "1b", 0.5, 0.5, 0.3014], ["Ni", "1b", 0.5, 0.5, 0.7986], ["Pd", "1a", 0, 0, 0.5482]], "relaxed_in": "r²SCAN", "starting_structure": "a calculated one from the Alexandria database"}, "values": {"sites": {"Ta": {"Vzz_1e21_V_per_m2": 8.78, "asymmetry": 0.0, "isotope": "181Ta", "quadrupole_coupling_size_MHz": 673, "highest_NQR_line_MHz": 144}, "Nb": {"Vzz_1e21_V_per_m2": 1.89, "asymmetry": 0.0, "Vzz_axis": "along c (towards a neighbouring Ni)", "isotope": "93Nb", "quadrupole_coupling_size_MHz": 14.7, "highest_NQR_line_MHz": 2.44}, "Ni": {"Vzz_1e21_V_per_m2": -3.82, "asymmetry": 0.0, "isotope": "61Ni", "quadrupole_coupling_size_MHz": 15.0, "highest_NQR_line_MHz": 7.49}, "Pd": {"Vzz_1e21_V_per_m2": -3.08, "asymmetry": 0.0, "isotope": "105Pd", "quadrupole_coupling_size_MHz": 49.2, "highest_NQR_line_MHz": 14.8}}}, "ground_state": {"method": "r²SCAN", "program": "our DFT code", "energy_above_hull_meV_per_atom": 60, "magnetic_order": "none"}, "notes_on_the_results": {"notes": ["By Löwdin's projections, Nb's d orbitals hold 4.27 electrons, and dxy + dx²−y² − (dxz + dyz)/2 − dz² is +0.02, with z along the axis of Vzz. These counts move charge from anions to cations, so they compare only between sites with like neighbours, and to about 0.03 electron. A positive imbalance makes Vzz more positive, but uneven p orbitals, which aren't counted, often outweigh it.", "At Ta, Ni and Pd, a coarser mesh of k-points may change the gradient by up to a quarter, or by 0.04 × 10²¹ V/m² where it is small."]}, "run_times": {"this_property": ["Our DFT code, r²SCAN single point with electric field gradients (4 atoms, 16,250 k-points): 36 s on 16 vCPUs (Intel Xeon).", "Our DFT code, r²SCAN single point with electric field gradients (4 atoms, 6,400 k-points): 71 s on 4 vCPUs (Intel Xeon).", "Our DFT code, r²SCAN single point (4 atoms, 3,388 k-points): 59 s on 4 vCPUs (Intel Xeon).", "Together these used 18 vCPU-minutes."]}}